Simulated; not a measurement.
{"film": "amorphous Ga–Zn oxide (Ga:Zn = 5:1)", "defect": "one added H", "series": "Added H atoms in amorphous Ga–Zn oxide (Ga:Zn = 5:1), from site to site", "method": "Plane-wave PAW DFT in our DFT code, at the one k-point (¼, ¼, ¼) and at the film's own fixed lattice. r²SCAN found the structures, with the middle of a smooth cutoff at 330 eV in the searches and then at 540 eV. HSE06, DD-PBE0 and HISS are single points at those structures, at 510 eV. DD-PBE0 has 1/ε∞ = 0.309 of exact exchange, by the film's calculated ε∞, and HISS is a double range-separated hybrid. An even number of electrons was relaxed without spin, and then tested for a lower magnetic state in r²SCAN, but in the hybrids only at saddles with a narrow gap. \"HSE06, relaxed\" is no single point, but has each structure converged again in HSE06. At each charge DFT relaxed starting structures about the site, and for a full shell that stayed there a learned potential proposed more. The lowest form at the site was taken, which needn't be the lowest in the cell. Where hops were searched, it then settled, step by step, into any lower minimum that it reaches with its electrons kept, either over less than 0.2 eV or, if that minimum is no hop away, by a way no higher than its lowest hop. Values are for the settled form unless they say otherwise. H was searched throughout one sphere, of radius 3.5 Å about an O, so its forms lie at different places. At +1 it's a hydroxyl. At −1 it was searched as H⁻ on metal, and separately as a hydroxyl beside two electrons that metals trap within 4.2 Å of the H, and a level takes the lower of those in each method unless it says otherwise. That second search mostly began by drawing two metals together as the O between them made way. It had no learned potential, hops or settling, so how fast its form arises is unknown, and charge 0 wasn't started from it. A hop moves an O or H by over 1.5 Å to another site, or changes what an H is bonded to. It keeps any trapped electrons at every minimum and saddle on its way, and in r²SCAN has a barrier back of at least 0.15 eV. Its barrier is r²SCAN's highest saddle over the start, with no zero-point energy or correction for images. Where it has several, those within 0.1 eV of that one were tested too, and some lower ones, as where its prefactor is large. Its rate adds the waiting time over any of them that lengthens the wait by a quarter or more in some method. An untested one may still be the slowest. A rate is along that one way, and counts no time in any minimum but the start. A hop's end may fall further. A single hop may be undone, so these aren't the activation energies of diffusion. Climbing-image nudged elastic bands (NEBs) ran towards the likeliest neighbouring minima. A saddle was sought at each hump, and any that converged was relaxed down both sides, until saddles, or NEBs with no hump, joined the two ends, or a few rounds had run. The lowest hops found are given, with each sort of end in turn. Rates are from harmonic transition-state theory with quantum modes and no thermal expansion, times Skodje and Truhlar's tunnelling factor for a parabolic barrier. A prefactor is one saddle's rate divided by exp(−barrier/kT), so it includes the zero-point energy, which the barrier leaves out. Every method's rate has r²SCAN's prefactor, in which any other mode within 15 cm⁻¹ of zero counts as 15. The modes are the whole cell's, at the lower cutoff. Structures and charges are r²SCAN's. In, Ga and Zn count as bonded to O within 2.65, 2.35 and 2.5 Å, and to H within 2.45, 2.2 and 2.25. A bond to O is broken or made if it passes that by 0.15 Å on both sides. Coordinates are in Å from the O, the vacant site, the H or the middle of two H.", "film's_making": "The film is modelled by 8 cubic, periodic and stoichiometric cells of 174 atoms, with no surface and no hydrogen of their own. A learned potential cooled each from a melt, at 10 K/ps from 1,900 to 700 K, at no pressure. r²SCAN relaxed the cells to zero pressure, though a cube keeps a shear stress of about 1 GPa, and aged them: it put a vacancy (neutral, and +2) or a proton at each O, or a hydride beside each metal atom, relaxed, undid that and relaxed again, and kept any form that was over 0.04 eV lower with no O–O or metal–metal bond. A wider search can still find lower ones. A sputtered or ALD film isn't made so, and its structure may differ.", "known_errors": "At 34 sites r²SCAN's search was repeated with twice the effort and another seed. Of their 50 lowest barriers, 37 stayed within 0.05 eV. The rest moved by a median of 24%, and three several-fold, mostly as the defect began in another form. At the full cutoff and with opposite finite differences, 12 hops' r²SCAN prefactors moved by 0.08 of a decade (root mean square; 20%), but the harmonic approximation itself wasn't tested. Converged again in cells eight times as large, in r²SCAN at the lower cutoff, 61 barriers moved by 0.10 eV (root mean square; 12% of their mean), and most where the defect rearranges the film widely. Nine more had saddles whose filled level lay over r²SCAN's conduction edge or within 0.3 eV of it, and at least four of those ionised. Even with their electrons kept at the defect, the nine fell by 25% on average (17% in HSE06 at those structures), and two by over 75%. At the same structures, 31 r²SCAN barriers differed in VASP by 0.05 eV (root mean square; 6%). Against the RPA at the same structures, 36 barriers of defects with H were on average 12% lower in r²SCAN, and 7 to 8% in HSE06 and DD-PBE0, while HISS's scattered by 12%. For 24 of bare vacancies, the root mean square difference was 5% in HSE06 and DD-PBE0, 10% in r²SCAN and 14% in HISS. ", "lab_check": "We found no measurement of single hops in a film, or of H⁻'s, so only H⁺'s long-range diffusion was tested. For H⁺ in crystalline In₂O₃, HSE06's diffusivity at 450 °C was 6 times the measured one, within our bar of 30 times, but its activation energy was 44% (0.21 eV) too high, which misses our bar of 25%. In amorphous InGaZnO₄, HSE06's diffusivity (a geometric mean of eight cells) was off from four measured ones by a factor of 12 (from the logarithms' root mean square), within the bar of 30, being about 12 times too low at 100 °C and 19 times too high at 400. Its activation energy was 54% (0.44 eV) over the slope through those four, which misses the bar of 25%, and the other methods' were 46 to 68% over. The search was widened after the first comparison, in which HSE06 had a factor of 14 and 61%. The four are from one study, by way of a later paper's figure, of films rich in H whose ratio we took to be 1:1:1, and don't lie on one line: deuterium's slope up to 200 °C is 0.89 eV, and H's from 300 °C is 1.29. In crystalline ZnO, where we set no bar as measured slopes disagree, HSE06's diffusivity at 300 °C was about 85 times two measured ones, which traps may lower. Models of films' anneals and transistors' drift that were built on like calculations have missed their tests against measurements.", "cell": {"atoms": "Ga60 Zn12 O102", "side_Å": 12.83, "film's_density_g/cm³": 5.2}, "site": "cell 3, site 145, an O that was chosen at random, apart from its cell's others", "charges": [{"charge": "+1", "start": {"hydrogen_is": "a hydroxyl", "hydrogen": [{"nearest_O_Å": 0.973, "next_O_Å": 2.08, "between_those_O_Å": 2.89, "nearest_O's_metals": "Ga at 1.83 Å (4 O), Ga at 2.06 Å (5 O)", "Bader_charge_e": 0.61}]}, "search": "15 relaxations at neighbouring places, 27 NEBs and 35 saddles", "hops": [{"hop": "the proton moves to another O", "saddles_on_the_way": 1, "H_moves_Å": [1.84], "film's_change": {"furthest_move": "O by 0.81 Å", "move_over_0.5_Å": "2 O", "bonds_broken": "1 Ga–O", "bonds_made": "1 Ga–O"}, "saddle": {"its_unstable_mode_moves_most": "H", "hydrogen": [{"nearest_O_Å": 1.056, "next_O_Å": 1.44, "between_those_O_Å": 2.42, "nearest_O's_metals": "Ga at 1.84 Å (4 O), Ga at 1.88 Å (4 O)", "Bader_charge_e": 0.65}], "atoms_within_3.5_Å_of_the_moving_H_xyz": "H 0.00 0.00 0.00; O 0.45 -0.90 0.33; O -0.70 0.78 -0.99; Ga 0.02 -1.93 -1.18; Zn -0.18 2.48 -0.15; Ga 1.44 -1.58 1.72; Zn -2.62 -1.01 0.27; Ga -0.08 0.74 -2.78; O -1.66 -2.48 -0.73; O -0.64 2.47 1.74; O -0.39 -1.20 -2.82; O -2.44 0.10 1.91; O 1.54 2.64 -0.99; O 2.30 1.62 1.77", "imaginary_wavenumber_cm⁻¹": 163}, "end": {"hydrogen_is": "a hydroxyl", "hydrogen": [{"nearest_O_Å": 1.014, "next_O_Å": 1.48, "between_those_O_Å": 2.47, "nearest_O's_metals": "Ga at 1.90 Å (5 O), Zn at 1.99 Å (4 O)", "Bader_charge_e": 0.64}]}, "end_over_the_start_eV": {"r²SCAN": 0.34, "HSE06": 0.32, "DD-PBE0": 0.31, "HISS": 0.29, "HSE06, relaxed": 0.32}, "barrier_eV": {"r²SCAN": 0.58, "HSE06": 0.59, "DD-PBE0": 0.59, "HISS": 0.6, "HSE06, relaxed": 0.59}, "barrier's_range_across_methods": {"eV": 0.02, "percent_of_their_mean": 3}, "zero-point_change_eV": -0.06, "rates": {"100 °C": {"prefactor_THz": 24.0, "log10_of_the_rate_per_second": {"r²SCAN": 5.5, "HSE06": 5.4, "DD-PBE0": 5.4, "HISS": 5.3, "HSE06, relaxed": 5.4}, "range_in_decades": 0.3, "H's_rate_over_D's": 1.9}, "250 °C": {"prefactor_THz": 14.0, "log10_of_the_rate_per_second": {"r²SCAN": 7.5, "HSE06": 7.5, "DD-PBE0": 7.4, "HISS": 7.4, "HSE06, relaxed": 7.5}, "range_in_decades": 0.2, "H's_rate_over_D's": 1.6}, "400 °C": {"prefactor_THz": 10.0, "log10_of_the_rate_per_second": {"r²SCAN": 8.7, "HSE06": 8.6, "DD-PBE0": 8.6, "HISS": 8.5, "HSE06, relaxed": 8.6}, "range_in_decades": 0.2, "H's_rate_over_D's": 1.5}}}, {"hop": "the proton moves to another O", "saddles_on_the_way": 2, "at_the_highest": "a rearrangement on the way", "H_moves_Å": [1.17], "film's_change": {"furthest_move": "Zn by 1.77 Å", "move_over_0.5_Å": "2 Zn and 1 O", "bonds_broken": "2 Zn–O", "bonds_made": "1 Ga–O and 6 Zn–O"}, "saddle": {"its_unstable_mode_moves_most": "Zn", "hydrogen": [{"nearest_O_Å": 0.991, "next_O_Å": 1.86, "between_those_O_Å": 2.75, "nearest_O's_metals": "Ga at 1.94 Å (4 O), Zn at 2.02 Å (5 O), Zn at 2.34 Å (5 O)", "Bader_charge_e": 0.62}], "moving_O's_metals": "Ga at 1.82 Å (5 O), Zn at 1.84 Å (4 O), Ga at 1.88 Å (5 O)", "atoms_within_3.5_Å_of_the_moving_O_xyz": "O 0.00 0.00 0.00; Ga -0.41 0.38 -1.73; Zn -0.37 1.32 1.23; Ga -0.50 -1.81 0.17; O -0.83 -1.52 -1.80; O -0.74 -1.34 2.09; O 0.98 2.55 0.45; O 1.01 -2.94 0.18; O 0.90 0.01 -2.99; O -0.04 2.27 -2.19; O -2.29 0.96 -2.01; O -2.17 -2.63 0.22; O -2.10 2.70 0.26", "imaginary_wavenumber_cm⁻¹": 54}, "end": {"hydrogen_is": "a hydroxyl", "hydrogen": [{"nearest_O_Å": 0.987, "next_O_Å": 1.89, "between_those_O_Å": 2.81, "nearest_O's_metals": "Ga at 1.96 Å (4 O), Zn at 2.01 Å (5 O), Zn at 2.38 Å (4 O)", "Bader_charge_e": 0.61}]}, "end_over_the_start_eV": {"r²SCAN": 0.52, "HSE06": 0.56, "DD-PBE0": 0.6, "HISS": 0.72, "HSE06, relaxed": 0.56}, "barrier_eV": {"r²SCAN": 0.73, "HSE06": 0.77, "DD-PBE0": 0.8, "HISS": 0.87, "HSE06, relaxed": 0.77}, "barrier's_range_across_methods": {"eV": 0.15, "percent_of_their_mean": 19}, "zero-point_change_eV": -0.03, "rates": {"100 °C": {"prefactor_THz": 33.0, "log10_of_the_rate_per_second": {"r²SCAN": 3.7, "HSE06": 3.1, "DD-PBE0": 2.7, "HISS": 1.7, "HSE06, relaxed": 3.1}, "range_in_decades": 2.0, "H's_rate_over_D's": 1.0}, "250 °C": {"prefactor_THz": 28.0, "log10_of_the_rate_per_second": {"r²SCAN": 6.5, "HSE06": 6.0, "DD-PBE0": 5.7, "HISS": 5.0, "HSE06, relaxed": 6.0}, "range_in_decades": 1.4, "H's_rate_over_D's": 1.0}, "400 °C": {"prefactor_THz": 26.0, "log10_of_the_rate_per_second": {"r²SCAN": 8.0, "HSE06": 7.7, "DD-PBE0": 7.4, "HISS": 6.9, "HSE06, relaxed": 7.6}, "range_in_decades": 1.1, "H's_rate_over_D's": 1.0}}}, {"hop": "the proton moves to another O", "saddles_on_the_way": 2, "H_moves_Å": [3.0], "film's_change": {"furthest_move": "Zn by 0.46 Å", "bonds_made": "1 Zn–O"}, "saddle": {"its_unstable_mode_moves_most": "H", "hydrogen": [{"nearest_O_Å": 1.175, "next_O_Å": 1.3, "between_those_O_Å": 2.29, "nearest_O's_metals": "Ga at 1.88 Å (4 O), Ga at 1.98 Å (5 O), Zn at 2.14 Å (4 O)", "Bader_charge_e": 0.61}], "atoms_within_3.5_Å_of_the_moving_H_xyz": "H 0.00 0.00 0.00; O -0.60 -0.03 -1.01; O 0.80 0.86 0.56; Ga 1.08 0.95 -1.39; Zn -1.69 1.49 0.05; O -0.43 -2.02 1.62; Ga -0.99 -1.51 -2.09; Ga 2.30 0.65 1.55; O 2.55 -0.26 -1.37; O -2.78 0.07 0.85; O -0.04 -2.83 -1.21; O 2.38 -1.22 1.54; Ga -2.22 -1.35 1.96; O 1.12 2.81 -1.39; Ga 2.96 -1.70 -0.19; Ga -0.94 -3.31 0.39; O -1.64 2.59 1.64; O 0.59 1.15 -3.23", "imaginary_wavenumber_cm⁻¹": 1147}, "end": {"hydrogen_is": "a hydroxyl", "hydrogen": [{"nearest_O_Å": 0.976, "next_O_Å": 2.2, "between_those_O_Å": 2.5, "nearest_O's_metals": "Ga at 1.89 Å (4 O), Ga at 2.00 Å (5 O), Zn at 2.37 Å (5 O)", "Bader_charge_e": 0.6}]}, "end_over_the_start_eV": {"r²SCAN": 0.65, "HSE06": 0.67, "DD-PBE0": 0.68, "HISS": 0.71, "HSE06, relaxed": 0.68}, "barrier_eV": {"r²SCAN": 1.07, "HSE06": 1.09, "DD-PBE0": 1.12, "HISS": 1.17, "HSE06, relaxed": 1.09}, "barrier's_range_across_methods": {"eV": 0.1, "percent_of_their_mean": 9}, "zero-point_change_eV": -0.11, "rates": {"100 °C": {"prefactor_THz": 250.0, "log10_of_the_rate_per_second": {"r²SCAN": -0.1, "HSE06": -0.3, "DD-PBE0": -0.7, "HISS": -1.4, "HSE06, relaxed": -0.3}, "range_in_decades": 1.3, "H's_rate_over_D's": 5.6}, "250 °C": {"prefactor_THz": 62.0, "log10_of_the_rate_per_second": {"r²SCAN": 3.4, "HSE06": 3.3, "DD-PBE0": 3.0, "HISS": 2.5, "HSE06, relaxed": 3.3}, "range_in_decades": 0.9, "H's_rate_over_D's": 3.2}, "400 °C": {"prefactor_THz": 32.0, "log10_of_the_rate_per_second": {"r²SCAN": 5.5, "HSE06": 5.4, "DD-PBE0": 5.2, "HISS": 4.7, "HSE06, relaxed": 5.4}, "range_in_decades": 0.7, "H's_rate_over_D's": 2.5}}}]}, {"charge": "−1", "start": {"hydrogen_is": "H on metal", "hydrogen": [{"nearest_O_Å": 2.513, "its_metals": "Ga at 1.55 Å (3 O), Zn at 2.23 Å (4 O)", "Bader_charge_e": -0.42}]}, "search": "22 relaxations at neighbouring places, 18 NEBs and 22 saddles", "ionising": "It can give electrons to the conduction band, as it becomes a hydroxyl. In r²SCAN the lowest such way found has its top 2.29 eV over the start. That is only an upper bound, and has no rate, since the band lies well over its true edge at this k-point.", "hops": [{"hop": "H moves among the metals", "saddles_on_the_way": 2, "at_the_highest": "a rearrangement on the way", "H_moves_Å": [1.74], "film's_change": {"furthest_move": "O by 1.22 Å", "move_over_0.5_Å": "6 O and 1 Ga", "bonds_broken": "3 Ga–O and 1 Zn–O", "bonds_made": "2 Ga–O and 1 Zn–O"}, "saddle": {"its_unstable_mode_moves_most": "H", "hydrogen": [{"nearest_O_Å": 2.435, "its_metals": "Ga at 1.96 Å (5 O), Zn at 1.99 Å (4 O), Zn at 2.16 Å (4 O)", "Bader_charge_e": -0.52}], "atoms_within_3.5_Å_of_the_moving_H_xyz": "H 0.00 0.00 0.00; Ga -1.32 -1.40 0.36; Zn -0.96 1.05 -1.39; Zn -0.73 1.24 1.61; O -2.33 -0.17 -0.67; O -0.80 -0.65 2.22; O -1.04 2.39 0.14; O 0.27 -2.59 0.35; O -0.01 -0.34 -2.63; O 2.34 1.30 -1.51; Ga 3.10 0.42 -0.14; Ga 1.85 -2.24 1.19; O 2.89 -1.41 -0.14; Ga 1.64 0.38 -2.95; O 0.63 1.33 3.09; O -1.82 -2.83 -0.95", "imaginary_wavenumber_cm⁻¹": 122}, "end": {"hydrogen_is": "H on metal", "hydrogen": [{"nearest_O_Å": 2.523, "its_metals": "Ga at 1.57 Å (4 O)", "Bader_charge_e": -0.42}]}, "end_over_the_start_eV": {"r²SCAN": 0.94, "HSE06": 0.89, "DD-PBE0": 0.85, "HISS": 0.78, "HSE06, relaxed": 0.89}, "barrier_eV": {"r²SCAN": 1.15, "HSE06": 1.09, "DD-PBE0": 1.05, "HISS": 1.03, "HSE06, relaxed": 1.09}, "barrier's_range_across_methods": {"eV": 0.12, "percent_of_their_mean": 11}, "zero-point_change_eV": -0.02, "other_saddles_that_slow_it": [{"over_r²SCAN's_highest_eV": {"r²SCAN": 0.0, "HSE06": 0.01, "DD-PBE0": 0.01, "HISS": -0.03}, "imaginary_wavenumber_cm⁻¹": 87, "zero-point_change_eV": 0.02, "prefactor_THz": {"100 °C": 11.0, "250 °C": 13.0, "400 °C": 14.0}}], "rates": {"100 °C": {"prefactor_THz": 37.0, "log10_of_the_rate_per_second": {"r²SCAN": -2.7, "HSE06": -1.9, "DD-PBE0": -1.4, "HISS": -0.7, "HSE06, relaxed": -1.9}, "range_in_decades": 1.9, "H's_rate_over_D's": 1.2}, "250 °C": {"prefactor_THz": 33.0, "log10_of_the_rate_per_second": {"r²SCAN": 1.9, "HSE06": 2.4, "DD-PBE0": 2.8, "HISS": 3.2, "HSE06, relaxed": 2.4}, "range_in_decades": 1.3, "H's_rate_over_D's": 1.2}, "400 °C": {"prefactor_THz": 30.0, "log10_of_the_rate_per_second": {"r²SCAN": 4.3, "HSE06": 4.8, "DD-PBE0": 5.1, "HISS": 5.4, "HSE06, relaxed": 4.7}, "range_in_decades": 1.0, "H's_rate_over_D's": 1.1}}, "notes": ["Its rates, and H's over D's (in r²SCAN), count the other saddle given too, while the barrier and the prefactor beside them are those of r²SCAN's highest alone. A height over it is from single points at both saddles, as the search left them, with spin tested only at a narrow gap. Relaxed HSE06 takes HSE06's."]}, {"hop": "from H on metal to a hydroxyl", "saddles_on_the_way": 1, "H_moves_Å": [1.89], "film's_change": {"furthest_move": "O by 0.69 Å", "move_over_0.5_Å": "1 O", "bonds_made": "1 Zn–O"}, "saddle": {"its_unstable_mode_moves_most": "H", "hydrogen": [{"nearest_O_Å": 1.265, "next_O_Å": 2.89, "between_those_O_Å": 2.81, "nearest_O's_metals": "Ga at 1.90 Å (4 O), Zn at 1.97 Å (5 O), Zn at 2.16 Å (4 O)", "Bader_charge_e": 0.17}], "atoms_within_3.5_Å_of_the_moving_H_xyz": "H 0.00 0.00 0.00; O -1.09 0.65 -0.02; Ga 1.62 -0.92 -0.16; Zn -1.65 -0.39 1.56; Zn -1.34 -0.53 -1.81; Ga -1.01 2.53 0.22; O 0.71 2.77 -0.39; O 0.19 -0.23 2.88; O 2.24 -0.22 -1.83; Zn 1.66 1.68 -1.83; O 2.82 -0.19 1.15; O -2.42 -1.81 -0.77; O -1.23 -2.28 1.96; Ga 1.89 0.45 2.63; O -0.26 -1.92 -2.72; O 0.33 1.17 -3.12", "imaginary_wavenumber_cm⁻¹": 1159}, "end": {"hydrogen_is": "a hydroxyl", "hydrogen": [{"nearest_O_Å": 1.0, "next_O_Å": 2.52, "between_those_O_Å": 2.76, "nearest_O's_metals": "Ga at 1.92 Å (4 O), Zn at 1.99 Å (5 O), Zn at 2.43 Å (4 O)", "Bader_charge_e": 0.51}], "trapped_electrons": {"of_the_highest_filled_level": "Ga with 3 O has 33% (and gains 1.02 e)"}}, "end_over_the_start_eV": {"r²SCAN": 1.02, "HSE06": 0.99, "DD-PBE0": 1.06, "HISS": 1.22, "HSE06, relaxed": 0.99}, "barrier_eV": {"r²SCAN": 1.23, "HSE06": 1.29, "DD-PBE0": 1.37, "HISS": 1.54, "HSE06, relaxed": 1.29}, "barrier's_range_across_methods": {"eV": 0.31, "percent_of_their_mean": 23}, "zero-point_change_eV": -0.09, "rates": {"100 °C": {"prefactor_THz": 220.0, "log10_of_the_rate_per_second": {"r²SCAN": -2.3, "HSE06": -3.0, "DD-PBE0": -4.1, "HISS": -6.5, "HSE06, relaxed": -3.1}, "range_in_decades": 4.1, "H's_rate_over_D's": 3.0}, "250 °C": {"prefactor_THz": 83.0, "log10_of_the_rate_per_second": {"r²SCAN": 2.0, "HSE06": 1.5, "DD-PBE0": 0.8, "HISS": -0.9, "HSE06, relaxed": 1.5}, "range_in_decades": 2.9, "H's_rate_over_D's": 2.2}, "400 °C": {"prefactor_THz": 54.0, "log10_of_the_rate_per_second": {"r²SCAN": 4.5, "HSE06": 4.1, "DD-PBE0": 3.5, "HISS": 2.2, "HSE06, relaxed": 4.1}, "range_in_decades": 2.3, "H's_rate_over_D's": 1.8}}}]}], "note_on_the_runs": "A run of rough relaxations has up to four, with the time of all and the steps of the longest.", "run_times": ["rough r²SCAN relaxations of a search, in our DFT code, 10 runs (175 atoms): 198 to 1,362 s each on 4 vCPUs (AMD EPYC, Intel Xeon).", "rough r²SCAN bands, with their saddles and descents, in our DFT code, 30 runs (175 atoms): 186 to 9,599 s each on 4 vCPUs (AMD EPYC, Intel Xeon).", "rough r²SCAN bands, with their saddles and descents, in our DFT code, 8 runs (175 atoms): 23 to 59 s each on one H100.", "rough r²SCAN bands, with their saddles and descents, in our DFT code, 7 runs (175 atoms): 599 to 3,596 s each on 8 vCPUs (AMD EPYC, AMD EPYC 9755).", "r²SCAN saddle search and single point, in our DFT code, 6 runs (175 atoms): 13 to 21 s each on one H100.", "single points in HSE06, DD-PBE0, HISS, with the search for lower states, in our DFT code, 10 runs (175 atoms): 37 to 58 s each on one H100.", "HSE06 saddle search and single point, in our DFT code, 5 runs (175 atoms): 26 to 31 s each on one H100.", "r²SCAN relaxation and single point, in our DFT code, 5 runs (175 atoms): 12 to 15 s each on one H100.", "HSE06 relaxation and single point, in our DFT code, 5 runs (175 atoms): 21 to 24 s each on one H100.", "the whole cell's rough r²SCAN force constants, by finite differences, in our DFT code, 8 runs (175 atoms): 168 to 204 s each on one H100.", "single points in r²SCAN, HSE06, DD-PBE0, HISS, with the search for lower states, in our DFT code, 2 runs (175 atoms): 40 to 64 s each on one H100."]}